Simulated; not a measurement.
{"formula": "Li2IrO3", "space_group": "C2/m", "property": "relaxed structure and ground state", "method": {"name": "RPBE", "program": "dft", "in_general": "The crystal is relaxed with density functional theory in a plane-wave PAW code, using RPBE, a GGA functional, with spin. DFT starts from a learned potential's guess (PET-MAD or PET-OMat) where that lies near the starting structure, and from the starting structure too where the guess goes far. A few collinear magnetic orders are tried wherever a moment survives, and the relaxation keeps the starting symmetry unless such an order lowers it. All this is at 0 K, for perfectly ordered crystals, without zero-point energy, spin–orbit coupling, a Hubbard U or long-range dispersion forces."}, "structure": {"cell": {"a": 5.392, "b": 8.573, "c": 5.306, "beta": 110.81}, "sites": [["Li", "2a", 0, 0, 0], ["Li", "2d", 0, 0.5, 0.5], ["Li", "4g", 0, 0.3371, 0], ["Ir", "4h", 0, 0.1554, 0.5], ["O", "4i", 0.255, 0, 0.7606], ["O", "8j", 0.256, 0.1753, 0.2831]], "relaxed_in": "RPBE", "starting_structure": "a calculated one from the Open Quantum Materials Database", "before_relaxation": {"space_group": "C2/m", "cell": {"a": 5.083, "b": 8.891, "c": 5.096, "beta": 109.39}, "sites": [["Li", "2a", 0, 0, 0], ["Li", "2d", 0, 0.5, 0.5], ["Li", "4g", 0, 0.3411, 0], ["Ir", "4h", 0, 0.1682, 0.5], ["O", "4i", 0.2366, 0, 0.7368], ["O", "8j", 0.2483, 0.1704, 0.2579]]}}, "values": {"volume_Å3_per_atom": 9.55, "density_g_per_cm3": 7.36, "formation_energy_eV_per_atom": -1.26, "band_gap_eV": 0.24, "least_direct_gap_eV": 0.26, "magnetic_order": "none"}, "notes_on_the_results": {"notes": ["Relaxed Li₂IrO₃: space group C2/m, 12 atoms in the primitive cell, 9.55 Å³ per atom, 7.36 g/cm³", "Neighbours: Li1 has 6 O (2 at 2.18 and 4 at 2.22 Å) [LiO₆ octahedron, angles 85 to 95°]. Li2 has 6 O (4 at 2.06 and 2 at 2.23 Å) [LiO₆ octahedron, angles 86 to 94°]. Li3 has 6 O (2 at 2.03, 2 at 2.15 and 2 at 2.32 Å) [LiO₆ octahedron, uneven bonds, angles 84 to 100°]. Ir has 6 O (2 at 2.02, 2 at 2.06 and 2 at 2.09 Å) and 1 Ir at 2.66 Å [IrO₆ octahedron, angles 80 to 99°]. O1 has 4 Li (2 at 2.03, 1 at 2.18 and 1 at 2.23 Å) and 2 Ir at 2.06 Å. O2 has 2 Ir at 2.02 and 2.09 Å and 4 Li at 2.06 to 2.32 Å. The shortest Li–Li distance is 2.79 Å and Li–Ir 2.95 Å.", "Formation energy: −1.260 eV per atom, from bcc Li (space group Im-3m), fcc Ir (space group Fm-3m) and O₂ molecules.", "Magnetism: no moments. No lower state came from starting with parallel or opposed spins.", "Band gap (RPBE): 0.24 eV, indirect, from a point near k = (0.4, 0.03, −0.57) to the zone-boundary point k = (0.5, 0.5, −0.5). The least direct gap is 0.26 eV, at the zone-boundary point k = (0.5, 0.5, −0.5). Here k is in the reciprocal axes of the conventional cell."]}, "run_times": {"this_calculation": ["RPBE single point, 15 runs: from 4 s (12 atoms, 96 k-points, spin-polarised, light settings) to 19 s (24 atoms, 72 k-points, spin-polarised, light settings) on 4 vCPUs, summing to 2.5 min.", "RPBE single point (24 atoms, 64 k-points, spin-polarised, light settings): 5 s on 16 vCPUs (AMD EPYC).", "RPBE relaxation, 3 runs (12 atoms): from 4 s (180 k-points, 2 steps) to 64 s (360 k-points, spin-polarised, 16 steps) on 16 vCPUs, summing to 89 s.", "RPBE single point with band energies (12 atoms, 6×6×6 k-mesh, bands at 303 k-points): 7 s on 16 vCPUs (Intel Xeon).", "RPBE single point with band energies, 2 runs (12 atoms, 6×6×6 k-mesh): 12 s (bands at 34 k-points) and 13 s (bands at 37 k-points) on 4 vCPUs (Intel Xeon).", "Together these used 39 vCPU-minutes."]}}